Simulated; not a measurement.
{"layers_of": "F", "formula": "F", "series": "Only the coverage changes.", "face": "Ir(100)", "about": "Part of a network of reactions for the thermal atomic layer deposition of Ir on itself. The slab was cut from the crystal at rev-vdW-DF2's lattice (a = 3.859 Å), and is 7.7 Å thick, with its lowest 60% of atoms held. In rev-vdW-DF2 its surface energy is 22% above that of the lowest face that was tried, (111). In rev-vdW-DF2's tests of this slab with Cl, CO and an adatom, a finer k-mesh than the energies' moved an energy of adsorption by up to 0.009 eV (0.5%), a wider cell (where the site was the same) by 0.02 eV (0.9%), and more held layers by 0.06 eV (3.3%), where the percentages are of those energies' mean size. This face is as it was cut. A real clean Ir(100) takes on a denser, nearly hexagonal top layer, which many adsorbates undo, and which wasn't calculated.", "method": "Plane-wave PAW DFT in our DFT code. rev-vdW-DF2 made the structures and vibrations, from starts that learned potentials proposed, and r²SCAN+rVV10, optB88-vdW and RPBE are single points on those structures. optB88-vdW is close kin to rev-vdW-DF2, so their agreement shows little. RPBE has no dispersion, so it binds large fragments too weakly, to the slab and to each other. A star marks what is adsorbed. Energies are electronic, with no zero-point energy unless they say so. PET-MAD ran with D3 dispersion. The slab is Ir80, with its lowest 48 atoms held, in a cell of 1.19 nm² by 22.5 Å, with a dipole correction. Its k-mesh is 2×2 shifted for structures and 3×3 shifted for energies, which are extrapolated from a Gaussian smearing of 0.2 eV. Each energy had a search for lower electronic states. rev-vdW-DF2's also tested for a magnet, and the other methods have spin only where it found one. Each layer is the lowest that was found with every copy whole and touching the slab, and with no atom of the slab over about 1.8 Å from its site. It has to repeat with the cell, so an order that doesn't fit is missed. Copies may not come within bonding distance, of about 1.25 single bonds, except by metal, Si or B atoms, or as bare P. Nothing here tests a layer against breaking up, or against a compound of the film.", "known_errors": ["Against 9 binding energies of H, O and small molecules on Ru, Rh and Ir, derived from measurements, the mean absolute error was 0.33 eV (29% of the mean size) in rev-vdW-DF2, 0.49 (43%) in r²SCAN+rVV10, 0.33 (29%) in optB88-vdW and 0.29 (25%) in RPBE. In rev-vdW-DF2, all of them were too strong. RPBE's error is mostly that of NH₃ and two alkanes, which it binds too weakly or not at all. In rev-vdW-DF2, 7 differences between them of over 0.2 eV (0.61 on average) were 25% off, and 100% had the right sign. So rev-vdW-DF2 missed our pass mark (0.2 eV and 25%, with differences under 50% off and 85% right in sign). Trends between faces are barely tested. No measured case had a halogen, a precursor or a large ligand, or was on Mo or a compound.", "Against the 7 densest layers seen in vacuum on Ru and Rh, the mean absolute error was 0.10 of a layer (17% of the mean size) in rev-vdW-DF2, 0.14 (23%) in r²SCAN+rVV10, 0.10 (17%) in optB88-vdW and 0.08 (14%) in RPBE. Ours end where one more molecule binds by under 30 kT, partly at assumed temperatures, and Cl's and Br's were 56% and 31% too dense in rev-vdW-DF2, though slow sticking may limit the measured ones. Against 2 measured falls of binding with coverage on Ru, the mean absolute error was 0.18 eV (41% of the mean size) in rev-vdW-DF2, 0.15 (34%) in r²SCAN+rVV10, 0.18 (40%) in optB88-vdW and 0.07 (16%) in RPBE. So rev-vdW-DF2 met our pass mark (20% in the layers, and 0.2 eV and 50% in the falls). No measured case was of a large ligand, or on Mo or a compound.", "For 42 random fragments and faces, a search twice as long from another seed differed by 0.010 eV a copy on average over 216 counts (4% of their mean change with coverage), and 0.24 at worst, where no atom of the slab had moved by over 0.8 Å. Where one had, it was 0.037 eV a copy on average over 69 counts (11% of their mean change with coverage), and 0.23 at worst.", "In 54 random cases with no spin in the narrower cells, VASP's r²SCAN+rVV10 gave the changes in a copy's mean energy with coverage within 0.011 eV of this program's on average (2.4% of their mean size), and 0.05 eV at worst."], "search": "At each count the learned potential PET-MAD began 48 to 96 relaxations, of ordered and random arrangements and of changes to the lowest. Another learned potential also ranked the lowest, with short anneals. DFT relaxed up to 4 of each count, and a lower one may exist.", "reaction": "½ F2(g) → F*", "how_to_read": "A further copy's energy is the mean for those added since the row before. Structures have z from the clean slab's highest atom. Only the last listed copy vibrates, with everything else still, and it needn't be a typical one.", "clean_face_in_rev-vdW-DF2": {"sides_Å": [[10.91, 0.0], [0.0, 10.91]], "repeats_of_its_smallest_cell": 16, "work_function_eV": 5.81, "highest_atoms_Å": "Ir 1.36 1.36 -1.82; Ir 1.36 4.09 -1.82; Ir 1.36 6.82 -1.82; Ir 1.36 9.55 -1.82; Ir 4.09 1.36 -1.82; Ir 4.09 4.09 -1.82; Ir 4.09 6.82 -1.82; Ir 4.09 9.55 -1.82; Ir 6.82 1.36 -1.82; Ir 6.82 4.09 -1.82; Ir 6.82 6.82 -1.82; Ir 6.82 9.55 -1.82; Ir 9.55 1.36 -1.82; Ir 9.55 4.09 -1.82; Ir 9.55 6.82 -1.82; Ir 9.55 9.55 -1.82; Ir 0.00 0.00 0.00; Ir 0.00 2.73 0.00; Ir 0.00 5.46 0.00; Ir 0.00 8.19 0.00; Ir 2.73 0.00 0.00; Ir 2.73 2.73 0.00; Ir 2.73 5.46 0.00; Ir 2.73 8.19 0.00; Ir 5.46 0.00 0.00; Ir 5.46 2.73 0.00; Ir 5.46 5.46 0.00; Ir 5.46 8.19 0.00; Ir 8.19 0.00 0.00; Ir 8.19 2.73 0.00; Ir 8.18 5.46 0.00; Ir 8.19 8.19 0.00"}, "layers": [{"copies": 1, "per_nm²": 0.8, "each_further_copy_eV": {"rev-vdW-DF2": -2.71, "r²SCAN+rVV10": -2.98, "optB88-vdW": -2.75, "RPBE": -2.38, "range": "0.60 eV, 22% of their mean size (0.27 eV without RPBE)", "signs": "agree"}, "in_rev-vdW-DF2": {"copies_by_their_bonds": {"F to 2 Ir": 1}, "bonds_to_the_slab_Å": {"F–Ir": "2.13"}, "mean_bader_charge_e": -0.59, "work_function_eV": 5.92, "largest_move_of_a_slab_atom_Å": 0.1, "the_last_copy's_wavenumbers_cm-1": "135 224 365", "structure_Å": "F 1.36 2.73 1.63"}}, {"copies": 3, "per_nm²": 2.5, "each_further_copy_eV": {"rev-vdW-DF2": -2.78, "r²SCAN+rVV10": -3.08, "optB88-vdW": -2.81, "RPBE": -2.41, "range": "0.67 eV, 24% of their mean size (0.30 eV without RPBE)", "signs": "agree"}, "mean_of_all_copies_eV": {"rev-vdW-DF2": -2.75, "r²SCAN+rVV10": -3.05, "optB88-vdW": -2.79, "RPBE": -2.4}, "in_rev-vdW-DF2": {"copies_by_their_bonds": {"F to 2 Ir": 3}, "bonds_to_the_slab_Å": {"F–Ir": "2.11 to 2.12"}, "to_the_nearest_other_copy_Å": "2.71", "mean_bader_charge_e": -0.57, "work_function_eV": 6.09, "largest_move_of_a_slab_atom_Å": 0.11, "the_last_copy's_wavenumbers_cm-1": "165 239 375", "structure_Å": "F 4.09 0.02 1.59; F 4.09 2.73 1.56; F 4.09 5.44 1.59"}}, {"copies": 6, "per_nm²": 5.0, "each_further_copy_eV": {"rev-vdW-DF2": -2.7, "r²SCAN+rVV10": -2.99, "optB88-vdW": -2.74, "RPBE": -2.34, "range": "0.65 eV, 24% of their mean size (0.29 eV without RPBE)", "signs": "agree"}, "mean_of_all_copies_eV": {"rev-vdW-DF2": -2.73, "r²SCAN+rVV10": -3.02, "optB88-vdW": -2.77, "RPBE": -2.37}, "in_rev-vdW-DF2": {"copies_by_their_bonds": {"F to 2 Ir": 6}, "bonds_to_the_slab_Å": {"F–Ir": "2.10 to 2.11"}, "to_the_nearest_other_copy_Å": "2.71 to 2.73", "mean_bader_charge_e": -0.56, "work_function_eV": 6.31, "largest_move_of_a_slab_atom_Å": 0.1, "the_last_copy's_wavenumbers_cm-1": "186 251 382", "structure_Å": "F 4.09 10.91 1.55; F 4.09 5.46 1.58; F 9.55 5.45 1.61; F 9.55 2.74 1.61; F 4.09 2.73 1.58; F 4.09 8.19 1.55"}}, {"copies": 9, "per_nm²": 7.6, "each_further_copy_eV": {"rev-vdW-DF2": -2.55, "r²SCAN+rVV10": -2.78, "optB88-vdW": -2.59, "RPBE": -2.22, "range": "0.56 eV, 22% of their mean size (0.23 eV without RPBE)", "signs": "agree"}, "mean_of_all_copies_eV": {"rev-vdW-DF2": -2.67, "r²SCAN+rVV10": -2.94, "optB88-vdW": -2.71, "RPBE": -2.32}, "in_rev-vdW-DF2": {"copies_by_their_bonds": {"F to 2 Ir": 8, "F to 1 Ir": 1}, "bonds_to_the_slab_Å": {"F–Ir": "1.93 to 2.17"}, "to_the_nearest_other_copy_Å": "2.73 to 3.05", "mean_bader_charge_e": -0.55, "work_function_eV": 6.73, "largest_move_of_a_slab_atom_Å": 0.08, "the_last_copy_is_bonded": "F to 2 Ir", "the_last_copy's_wavenumbers_cm-1": "128 203 391", "structure_Å": "F 1.46 8.19 1.60; F 1.36 2.73 1.57; F 1.36 10.91 1.57; F 1.36 5.46 1.57; F 6.82 5.46 1.59; F 6.82 10.91 1.59; F 6.82 2.73 1.57; F 5.50 8.19 1.98; F -1.49 8.19 1.65"}}, {"copies": 12, "per_nm²": 10.1, "each_further_copy_eV": {"rev-vdW-DF2": -2.32, "r²SCAN+rVV10": -2.65, "optB88-vdW": -2.35, "RPBE": -1.88, "range": "0.77 eV, 33% of their mean size (0.33 eV without RPBE)", "signs": "agree"}, "mean_of_all_copies_eV": {"rev-vdW-DF2": -2.58, "r²SCAN+rVV10": -2.87, "optB88-vdW": -2.62, "RPBE": -2.21}, "in_rev-vdW-DF2": {"copies_by_their_bonds": {"F to 2 Ir": 12}, "bonds_to_the_slab_Å": {"F–Ir": "2.07 to 2.14"}, "to_the_nearest_other_copy_Å": "2.73", "mean_bader_charge_e": -0.54, "work_function_eV": 6.86, "largest_move_of_a_slab_atom_Å": 0.1, "the_last_copy's_wavenumbers_cm-1": "171 269 387", "structure_Å": "F 9.70 8.18 1.63; F 9.70 10.91 1.63; F 3.95 10.92 1.63; F 3.95 5.46 1.63; F 9.70 5.46 1.63; F 9.70 2.73 1.63; F 3.94 2.73 1.63; F 3.95 8.18 1.63; F 6.82 2.73 1.58; F 6.82 8.19 1.58; F 6.82 5.46 1.58; F 6.82 0.00 1.58"}}, {"copies": 16, "per_nm²": 13.4, "each_further_copy_eV": {"rev-vdW-DF2": -2.24, "r²SCAN+rVV10": -2.3, "optB88-vdW": -2.28, "RPBE": -2.0, "range": "0.30 eV, 14% of their mean size (0.06 eV without RPBE)", "signs": "agree"}, "mean_of_all_copies_eV": {"rev-vdW-DF2": -2.5, "r²SCAN+rVV10": -2.72, "optB88-vdW": -2.53, "RPBE": -2.16}, "in_rev-vdW-DF2": {"copies_by_their_bonds": {"F to 2 Ir": 8, "F to 1 Ir": 8}, "bonds_to_the_slab_Å": {"F–Ir": "1.89 to 2.09"}, "to_the_nearest_other_copy_Å": "2.73", "mean_bader_charge_e": -0.49, "work_function_eV": 7.93, "largest_move_of_a_slab_atom_Å": 0.06, "the_last_copy_is_bonded": "F to 1 Ir", "the_last_copy's_wavenumbers_cm-1": "131 173 575", "structure_Å": "F 4.09 5.44 1.64; F 4.09 10.91 1.64; F 1.36 10.91 1.64; F 10.91 2.73 1.93; F 2.73 8.19 1.93; F 1.36 5.46 1.64; F 6.82 10.91 1.64; F 9.55 10.91 1.64; F 5.46 8.19 1.93; F 5.46 2.73 1.93; F 8.19 2.73 1.93; F 0.00 8.19 1.93; F 6.82 5.46 1.64; F 9.55 5.45 1.64; F 8.19 8.19 1.93; F 2.73 2.73 1.93"}}, {"copies": 19, "per_nm²": 15.9, "each_further_copy_eV": {"rev-vdW-DF2": -1.01, "r²SCAN+rVV10": -1.38, "optB88-vdW": -1.01, "RPBE": -0.34, "range": "1.04 eV, 111% of their mean size (0.37 eV without RPBE)", "signs": "agree"}, "mean_of_all_copies_eV": {"rev-vdW-DF2": -2.26, "r²SCAN+rVV10": -2.51, "optB88-vdW": -2.29, "RPBE": -1.87}, "in_rev-vdW-DF2": {"copies_by_their_bonds": {"F to 2 Ir": 11, "F to 1 Ir": 8}, "bonds_to_the_slab_Å": {"F–Ir": "1.88 to 2.13"}, "to_the_nearest_other_copy_Å": "2.30 to 2.85", "mean_bader_charge_e": -0.48, "work_function_eV": 8.02, "largest_move_of_a_slab_atom_Å": 0.2, "the_last_copy_is_bonded": "F to 2 Ir", "the_last_copy's_wavenumbers_cm-1": "177 298 400", "structure_Å": "F 9.54 2.65 1.53; F 2.84 5.46 1.88; F 0.47 6.73 1.64; F 2.87 2.78 1.88; F 0.72 1.38 1.58; F 8.21 5.46 1.97; F 9.56 0.00 1.52; F 7.27 2.77 1.89; F 2.87 8.14 1.88; F 5.25 4.15 1.60; F 2.91 10.91 1.87; F 9.54 8.27 1.53; F 5.25 6.77 1.59; F 0.72 9.53 1.58; F 5.17 1.38 1.54; F 7.27 8.14 1.89; F 7.28 10.92 1.90; F 5.18 9.54 1.54; F 11.39 4.18 1.64"}}, {"copies": 22, "per_nm²": 18.5, "each_further_copy_eV": {"rev-vdW-DF2": -0.36, "r²SCAN+rVV10": -0.73, "optB88-vdW": -0.38, "RPBE": 0.31, "range": "1.04 eV, 234% of their mean size (0.37 eV without RPBE)", "signs": "differ, but only by RPBE's"}, "mean_of_all_copies_eV": {"rev-vdW-DF2": -2.0, "r²SCAN+rVV10": -2.27, "optB88-vdW": -2.03, "RPBE": -1.57}, "in_rev-vdW-DF2": {"copies_by_their_bonds": {"F to 2 Ir": 13, "F to 1 Ir": 9}, "bonds_to_the_slab_Å": {"F–Ir": "1.89 to 2.17"}, "to_the_nearest_other_copy_Å": "2.23 to 2.53", "mean_bader_charge_e": -0.47, "work_function_eV": 8.17, "largest_move_of_a_slab_atom_Å": 0.41, "the_last_copy_is_bonded": "F to 2 Ir", "the_last_copy's_wavenumbers_cm-1": "268 306 423", "structure_Å": "F 3.53 2.89 1.90; F 1.42 2.26 1.53; F 2.57 8.18 1.88; F 4.79 7.38 2.03; F 5.93 3.42 1.85; F 7.42 10.22 1.98; F 10.08 2.14 2.02; F 7.75 1.56 1.53; F 9.64 10.87 1.47; F 6.99 8.00 1.53; F 4.22 5.20 1.46; F 2.02 5.35 1.94; F 0.33 6.90 1.55; F 10.85 4.26 1.48; F 9.43 8.48 1.54; F 8.36 3.93 1.55; F 6.68 5.65 1.53; F 8.97 6.16 1.99; F 2.83 0.04 1.87; F 5.06 9.68 1.55; F 5.27 1.21 1.51; F 0.70 9.64 1.51"}}, {"copies": 25, "per_nm²": 21.0, "each_further_copy_eV": {"rev-vdW-DF2": 0.51, "r²SCAN+rVV10": 0.21, "optB88-vdW": 0.53, "RPBE": 1.24, "range": "1.03 eV, 165% of their mean size (0.32 eV without RPBE)", "signs": "agree"}, "mean_of_all_copies_eV": {"rev-vdW-DF2": -1.7, "r²SCAN+rVV10": -1.97, "optB88-vdW": -1.72, "RPBE": -1.24}, "in_rev-vdW-DF2": {"copies_by_their_bonds": {"F to 2 Ir": 13, "F to 1 Ir": 12}, "bonds_to_the_slab_Å": {"F–Ir": "1.87 to 2.16"}, "to_the_nearest_other_copy_Å": "2.13 to 2.35", "mean_bader_charge_e": -0.45, "work_function_eV": 8.24, "largest_move_of_a_slab_atom_Å": 0.44, "the_last_copy_is_bonded": "F to 2 Ir", "the_last_copy's_wavenumbers_cm-1": "334 461 476", "structure_Å": "F 8.36 10.02 1.83; F 4.17 10.79 1.53; F 9.50 8.10 1.30; F 4.99 6.37 1.96; F 8.59 1.29 1.40; F 2.23 9.48 1.51; F 4.57 2.10 1.95; F 7.02 5.24 1.54; F 2.55 6.95 1.44; F 6.79 2.84 1.47; F 10.73 10.27 1.91; F 2.06 0.69 2.02; F 9.35 5.76 1.51; F 4.91 4.18 1.39; F 0.62 8.13 1.93; F -0.02 1.54 1.43; F 8.92 3.49 1.93; F 2.80 4.87 1.94; F 2.37 2.80 1.77; F 0.61 5.95 2.18; F 0.26 3.84 1.55; F 7.38 7.56 1.77; F 6.37 0.61 2.00; F 4.19 8.42 1.35; F 6.14 9.38 1.44"}}, {"copies": 28, "per_nm²": 23.5, "each_further_copy_eV": {"rev-vdW-DF2": 1.85, "r²SCAN+rVV10": 1.49, "optB88-vdW": 1.88, "RPBE": 2.68, "range": "1.19 eV, 60% of their mean size (0.39 eV without RPBE)", "signs": "agree"}, "mean_of_all_copies_eV": {"rev-vdW-DF2": -1.32, "r²SCAN+rVV10": -1.6, "optB88-vdW": -1.34, "RPBE": -0.82}, "in_rev-vdW-DF2": {"copies_by_their_bonds": {"F to 2 Ir": 16, "F to 1 Ir": 12}, "bonds_to_the_slab_Å": {"F–Ir": "1.92 to 2.12"}, "to_the_nearest_other_copy_Å": "2.08 to 2.16", "mean_bader_charge_e": -0.44, "work_function_eV": 8.17, "largest_move_of_a_slab_atom_Å": 0.34, "the_last_copy_is_bonded": "F to 2 Ir", "the_last_copy's_wavenumbers_cm-1": "347 431 659", "structure_Å": "F 1.52 8.69 1.50; F 10.15 8.94 1.90; F 3.04 10.22 1.85; F 9.43 0.07 1.46; F 2.39 1.29 1.28; F 1.52 3.23 1.50; F 0.07 7.02 1.48; F 8.49 2.04 1.85; F 4.69 0.75 1.90; F 10.15 3.48 1.90; F 3.97 8.26 1.46; F 7.85 9.47 1.27; F 2.39 6.74 1.27; F 3.97 2.80 1.46; F 8.49 7.50 1.85; F 6.98 0.50 1.50; F 5.53 9.75 1.49; F 0.75 5.16 2.12; F 3.04 4.77 1.85; F 9.43 5.53 1.46; F 7.85 4.02 1.27; F 4.69 6.21 1.90; F 6.20 7.89 2.12; F 6.20 2.43 2.12; F 5.53 4.29 1.49; F 6.98 5.96 1.50; F 0.75 10.61 2.12; F 0.08 1.56 1.49"}}], "denser_layers": "The search stopped once further copies bound over 3.5 eV more weakly than a lone one on PET-MAD. Beyond 25 in the cell further copies bind over 3.5 eV more weakly than a lone one in rev-vdW-DF2, so those rows are forced packings. A real layer may saturate well before that.", "whether_the_methods_agree_on_further_copies": {"margin_eV": 0.05, "on_each_member's_sign": {"agree": 9, "disagree": 1}, "on_each_pair's_order": {"agree": 42, "disagree": 1, "too_close_to_tell": 2}}, "run_times": ["a search for a fragment's layers with the learned potential PET-MAD (108 atoms): 3,612 s on 16 vCPUs (Intel Xeon).", "anneals by molecular dynamics, and relaxations with a learned potential, and not DFT, 10 runs (81 to 108 atoms): 78 to 150 s each on one shared H100.", "relaxations with a learned potential, and not DFT, 10 runs (81 to 108 atoms): 1 to 2 s each on one shared H100.", "rev-vdW-DF2 relaxation of a slab in our DFT code, 38 runs (80 to 108 atoms): 58 to 344 s each on 16 vCPUs (AMD EPYC, Intel Xeon).", "rev-vdW-DF2 single point on a slab in our DFT code, with a search for lower electronic states, 12 runs (80 to 108 atoms): 42 to 1,106 s each on 16 vCPUs (AMD EPYC, Intel Xeon).", "r²SCAN+rVV10 single point on a slab in our DFT code, with a search for lower electronic states, 11 runs (80 to 108 atoms): 172 to 588 s each on 16 vCPUs (AMD EPYC, Intel Xeon).", "optB88-vdW single point on a slab in our DFT code, with a search for lower electronic states, 11 runs (80 to 108 atoms): 56 to 128 s each on 16 vCPUs (AMD EPYC, Intel Xeon).", "RPBE single point on a slab in our DFT code, with a search for lower electronic states, 11 runs (80 to 108 atoms): 52 to 151 s each on 16 vCPUs (AMD EPYC, Intel Xeon).", "rev-vdW-DF2 force constants of an adsorbate by finite differences in our DFT code, 10 runs (81 to 108 atoms): 136 to 436 s each on 16 vCPUs (AMD EPYC, Intel Xeon)."]}